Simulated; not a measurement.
{"title": "GaCH₃(g) → GaCH₃*, on InN(10-10)", "sort": "adsorption of a growth species", "process": "epitaxy on InN from the vapour, or its doping, pretreatment or contamination", "equation": "GaCH₃(g) → GaCH₃*", "surface": "InN(10-10): the unreconstructed m-plane. It is clean. In the equation, * marks a group on the surface.", "molecules": ["monomethylgallium"], "series": [{"series": "adsorption of a growth species, as the crystal changes (reaction: GaCH₃(g) → GaCH₃*; face: (10-10); cover: none)", "what_changes": "the crystal", "here": "InN"}, {"series": "adsorption of a growth species, as the face changes (reaction: GaCH₃(g) → GaCH₃*; crystal: InN; cover: none)", "what_changes": "the face", "here": "(10-10)"}, {"series": "adsorption of a growth species, as the reaction changes (crystal: InN; face: (10-10); cover: none)", "what_changes": "the reaction", "here": "GaCH₃(g) → GaCH₃*"}], "method": {"slab": "The slab has 6 atomic layers, and was built at the bulk's r²SCAN+rVV10 lattice constants. Its lowest two layers are held, as is the underside's ending of H. The top's reconstruction and cover were chosen, and weren't tested against others. For this record DFT relaxed all but the 48 held atoms of the slab's 112 (In₄₈N₄₈H₁₆), in a periodic cell of 14.15 by 11.41 Å at 90° (1.61 nm²) that is 25 Å high.", "dft": "Plane-wave PAW DFT in our DFT code, with a cutoff of 510 eV (around which the plane waves fade out), a 2×2 mesh of k-points shifted from Γ by 0.5 and 0.5 of a step, Gaussian smearing of 0.02 eV and a dipole correction. Each gas is one molecule in a box, at the same cutoff. Structures were converged on r²SCAN+rVV10's own forces, to 0.03 eV/Å unless a doubt says otherwise, by our optimiser, in which a learned potential only chooses the next point. Each energy is then a single point with a search for lower electronic states, magnetic ones included. The values in HSE06-D3(BJ), rev-vdW-DF2 and RPBE are such single points on r²SCAN+rVV10's structures, and not those methods' own minima or saddles. RPBE has no dispersion term, so can put a state that dispersion binds, as it does a large adsorbed molecule, far too high.", "search": "Where a state's sites or forms were searched, that was done with the potential PET-MAD (PET-MAD-S 1.6, learned from r²SCAN without spin), with D3(BJ) added. DFT relaxed the lowest few, and its lowest is given, passing over any that were seen to have split or swapped atoms. A lower form may exist."}, "known_errors": ["This sort of step hasn't been checked against measurements. Where 17 of our saddles' energies from the gas were set against experiments, mostly for small molecules on silicon and metals, r²SCAN+rVV10 was off by 0.38 eV on average (70% of their mean size), and too low in 16. On the same structures the error was 0.30 eV (55%) in rev-vdW-DF2, 0.28 eV (51%) in RPBE.", "On our structures, mostly of non-metals, VASP's single points repeated 133 of r²SCAN+rVV10's barriers to 0.008 eV on average (1% of their mean size), and 159 reaction energies to 0.012 eV (1%). A finer k-mesh moved such values by under 0.01 eV on average (under 1%), and by 0.17 eV at most.", "Energies are electronic ones, extrapolated to no smearing, with no zero-point, thermal or entropy terms and no spin–orbit coupling. They hold for this slab and coverage, and the slab's size wasn't varied for this case."], "values": [{"quantity": "adsorption energy", "definition": "The energy with the molecule in the lowest place that was found, less that of the surface and the molecule apart, so it's negative where it binds. No path from the gas was calculated.", "eV": {"r²SCAN+rVV10": -3.03, "HSE06-D3(BJ)": -3.02, "rev-vdW-DF2": -2.63, "RPBE": -2.15}, "agreement": "The slab's 3 methods with dispersion agree on the sign, and span 0.40 eV, or 13% of r²SCAN+rVV10's value. RPBE, without dispersion, has the same sign as r²SCAN+rVV10."}], "states": {"about": "All of these are r²SCAN+rVV10's, unless a key names another method. An atom's number is its place in the cell, and a bonded neighbour is any atom within about 1.3 times the sum of the covalent radii, which at a saddle can be a mere contact. A slab's gap and edges are those of the whole thin slab at its k-points, surface states and underside included, so they aren't the material's own. Those points omit Γ, so they can overstate even the slab's gap, and serve only to compare states. Where a molecule has no bound empty level, its LUMO is a state of its box. The dipole is the whole cell's, and is positive where its positive end is on top.", "each": [{"state": "the surface", "formula": "In₄₈N₄₈H₁₆", "forms_relaxed_by_dft": 1, "gap_eV": {"r²SCAN+rVV10": 1.18, "HSE06-D3(BJ)": 1.79}, "band_edges_from_the_vacuum_eV": {"r²SCAN+rVV10": {"highest_filled": -5.41, "lowest_empty": -4.24}, "HSE06-D3(BJ)": {"highest_filled": -5.73, "lowest_empty": -3.94}}, "dipole_e_Å": 0.52}, {"state": "GaCH₃ in the gas", "formula": "GaCH₃", "bonded_neighbours_Å": {"Ga1": "C2 2.02", "C2": "H5 1.10, H3 1.10, H4 1.10, Ga1 2.02"}, "bader_charges_e": {"Ga1": 0.51, "C2": -0.47}, "homo_lumo_gap_eV": {"r²SCAN+rVV10": 3.1, "HSE06-D3(BJ)": 3.63}}, {"state": "GaCH₃ on the surface", "formula": "GaIn₄₈CH₁₉N₄₈", "forms_relaxed_by_dft": 3, "bonded_neighbours_Å": {"Ga113": "N7 1.93, C114 1.96, In11 2.69", "C114": "H117 1.09, H116 1.09, H115 1.09, Ga113 1.96"}, "bader_charges_e": {"Ga113": 0.87, "C114": -0.4}, "gap_eV": {"r²SCAN+rVV10": 0.89, "HSE06-D3(BJ)": 1.45}, "band_edges_from_the_vacuum_eV": {"r²SCAN+rVV10": {"highest_filled": -4.87, "lowest_empty": -3.98}, "HSE06-D3(BJ)": {"highest_filled": -5.17, "lowest_empty": -3.71}}, "dipole_e_Å": 0.71, "positions_Å": "N7 8.84 5.05 14.85; In11 8.84 8.52 15.00; Ga113 8.85 6.22 16.39; C114 8.86 5.33 18.13; H115 8.85 4.25 18.01; H116 9.75 5.62 18.70; H117 7.99 5.63 18.72"}]}, "run_times": ["relaxations with the learned potential PET-MAD and D3(BJ) (117 atoms): 81 s on 8 vCPUs (AMD EPYC).", "r²SCAN+rVV10 relaxation in our DFT code, with the learned potential PET-MAD choosing the steps, 4 runs (112 to 117 atoms): 130 to 244 s each on 16 vCPUs (AMD EPYC, Intel Xeon).", "r²SCAN+rVV10 single point in our DFT code, with a search for lower electronic states, 4 runs (112 to 117 atoms): 210 to 428 s each on 16 vCPUs (AMD EPYC, Intel Xeon).", "rev-vdW-DF2 single point in our DFT code, with a search for lower electronic states, 2 runs (112 to 117 atoms): 317 to 334 s each on 16 vCPUs (Intel Xeon).", "RPBE single point in our DFT code, with a search for lower electronic states, 2 runs (112 to 117 atoms): 167 to 467 s each on 16 vCPUs (AMD EPYC, Intel Xeon).", "HSE06-D3(BJ) single point in our DFT code, with a search for lower electronic states, 2 runs (112 to 117 atoms): 26 to 30 s each on one H100.", "r²SCAN+rVV10 relaxation of a molecule in our DFT code, with the learned potential PET-MAD choosing the steps (5 atoms): 16 s on 8 vCPUs (AMD EPYC).", "r²SCAN+rVV10 single point of a molecule in our DFT code, with a search for lower electronic states (5 atoms): 24 s on 8 vCPUs (AMD EPYC).", "rev-vdW-DF2 single point of a molecule in our DFT code, with a search for lower electronic states (5 atoms): 12 s on 8 vCPUs (AMD EPYC).", "RPBE single point of a molecule in our DFT code, with a search for lower electronic states (5 atoms): 10 s on 8 vCPUs (AMD EPYC).", "HSE06-D3(BJ) single point of a molecule in our DFT code, with a search for lower electronic states (5 atoms): 21 s on 8 vCPUs (AMD EPYC).", "ωB97M-V single point of a molecule in our DFT code, with a search for lower electronic states (5 atoms): 65 s on 8 vCPUs (AMD EPYC)."]}